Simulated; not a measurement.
{"formula": "BaIr4S8", "space_group": "C2/m", "property": "Seebeck coefficient against doping and temperature", "of": {"carriers": "electrons"}, "method": {"name": "Boltzmann equation at a constant relaxation time, on r²SCAN's bands with spin–orbit coupling", "program": "The DFT code and BoltzTraP2 26.3.1", "known_error": "In our only tests with gaps over 1 eV in r²SCAN, on three oxides and TiCoSb, whose gaps reach 2.2 eV, it fell short of all 14 measured coefficients, typically by a third. Our checks add no k-points between the lines that a note describes, so a value can occasionally be off by several times what they show, above all where many bands cross near an edge, as in a supercell."}, "notes": ["Each mass is that of one parabolic band with as many electrons and the same conductivity or Seebeck coefficient. Those are of the electrons alone, and count the undoped crystal's own among them.", "The values without an axis are for grains of all orientations side by side. In so low a symmetry the axes are the conductivity's principal ones, which are found anew at each doping and temperature.", "While one sign of carrier conducts, the coefficient depends on how the relaxation time changes with energy, and not on its length. The second set of values has scattering in proportion to the density of states, which in doped crystals missed measurements by more, nearly always falling short, and sometimes had the wrong sign.", "The highest power factor is sought among the dopings of 10¹⁷ to 10²¹ per cm³ that give the coefficient the carriers' own sign, and leave the Fermi level within 0.5 eV of the gap.", "Doping only moves the Fermi level in the static crystal's bands, which is crude at 10²¹ per cm³. Phonon drag and polarons are left out, and whether the crystal can be so doped or so heated isn't calculated.", "The remaining notes are on the crystal's structure and ground state.", "The gap in r²SCAN is typically 20 to 30% too narrow, by our tests."], "caution": "Some of these results are doubtful; see the notes after them.", "structure": {"cell": {"a": 15.326, "b": 3.638, "c": 11.002, "beta": 128.4}, "sites": [["Ba", "2a", 0, 0, 0], ["Ir", "4i", 0.1324, 0, 0.4658], ["Ir", "4i", 0.3357, 0, 0.1819], ["S", "4i", 0.0477, 0, 0.761], ["S", "4i", 0.2954, 0, 0.9309], ["S", "4i", 0.3341, 0, 0.6493], ["S", "4i", 0.3949, 0, 0.4291]], "relaxed_in": "r²SCAN", "starting_structure": "a calculated one from the Alexandria database"}, "values": {"net_doping_per_cm3": [1e+18, 1e+19, 1e+20, 1e+21], "seebeck_coefficient_microvolt_per_K": {"300 K": [-615, -417, -224, -82], "600 K": [-705, -508, -311, -128], "900 K": [-324, -531, -348, -153]}, "seebeck_coefficient_with_scattering_by_density_of_states_microvolt_per_K": {"300 K": [-575, -376, -180, 4], "600 K": [-647, -449, -252, -65], "900 K": [-383, -490, -303, -114]}, "seebeck_coefficient_by_axis_microvolt_per_K": {"best conducting": {"300 K": [-608, -410, -216, -86], "600 K": [-694, -496, -299, -127], "900 K": [-251, -518, -339, -147]}, "second": {"300 K": [-624, -427, -235, -69], "600 K": [-710, -513, -316, -116], "900 K": [-299, -529, -346, -144]}, "third": {"300 K": [-615, -416, -221, -94], "600 K": [-717, -519, -324, -149], "900 K": [-488, -552, -365, -172]}}, "conductivity_over_relaxation_time_1e18_per_ohm_m_s": {"300 K": [0.013, 0.13, 1.3, 10], "600 K": [0.0094, 0.094, 0.91, 7.1], "900 K": [0.015, 0.067, 0.64, 5.3]}, "conductivity_over_relaxation_time_by_axis_1e18_per_ohm_m_s": {"best conducting": {"300 K": [0.017, 0.17, 1.7, 12], "600 K": [0.011, 0.11, 1.1, 8.1], "900 K": [0.018, 0.075, 0.71, 5.9]}, "second": {"300 K": [0.014, 0.14, 1.4, 11], "600 K": [0.01, 0.1, 1.0, 7.8], "900 K": [0.017, 0.074, 0.71, 5.7]}, "third": {"300 K": [0.0094, 0.094, 0.93, 6.9], "600 K": [0.0068, 0.068, 0.66, 5.4], "900 K": [0.011, 0.052, 0.5, 4.3]}}, "undoped_seebeck_coefficient_microvolt_per_K": {"600 K": -195, "900 K": -75}, "undoped_seebeck_coefficient_with_scattering_by_density_of_states_microvolt_per_K": {"600 K": -306, "900 K": -186}, "undoped_seebeck_coefficient_by_axis_microvolt_per_K": {"best conducting": {"600 K": -36, "900 K": 21}, "second": {"600 K": -213, "900 K": -31}, "third": {"600 K": -473, "900 K": -341}}, "undoped_conductivity_over_relaxation_time_1e18_per_ohm_m_s": {"600 K": 0.00028, "900 K": 0.013}, "undoped_conductivity_over_relaxation_time_by_axis_1e18_per_ohm_m_s": {"best conducting": {"600 K": 0.00035, "900 K": 0.016}, "second": {"600 K": 0.00032, "900 K": 0.015}, "third": {"600 K": 0.00018, "900 K": 0.0082}}, "undoped_carriers_of_each_sign_per_cm3": {"600 K": 1.8e+16, "900 K": 1.1e+18}, "fermi_level_above_the_conduction_band_bottom_eV": {"300 K": [-0.12, -0.06, 0.0, 0.11], "600 K": [-0.31, -0.19, -0.07, 0.07], "900 K": [-0.48, -0.35, -0.17, 0.03]}, "conductivity_mass_in_electron_masses": {"300 K": [2.1, 2.1, 2.1, 2.8], "600 K": [3.0, 3.0, 3.1, 4.0], "900 K": [4.3, 4.3, 4.4, 5.3]}, "seebeck_mass_in_electron_masses": {"300 K": [2.6, 2.6, 2.5, 2.8], "600 K": [2.6, 2.6, 2.6, 2.5], "900 K": [2.3, 2.3, 2.3, 2.1]}, "highest_power_factor_over_relaxation_time_1e10_W_per_m_K2_s": {"300 K": 7.7, "600 K": 13, "900 K": 13}, "doping_at_that_power_factor_per_cm3": {"300 K": 3e+20, "600 K": 5e+20, "900 K": 6e+20}, "seebeck_coefficient_at_that_power_factor_microvolt_per_K": {"300 K": -146, "600 K": -180, "900 K": -192}, "gap_of_these_bands_eV": 1.05}, "ground_state": {"method": "r²SCAN", "program": "dft", "energy_above_hull_meV_per_atom": 0, "magnetic_order": "none"}, "notes_on_the_results": {"notes": ["The undoped crystal's own electrons and holes change the coefficient by 10 μV/K or more up to 10¹⁹ per cm³ at 900 K, and the second set's often at heavier doping and lower temperature too. Those values hang on the gap, and on giving electrons and holes the same relaxation time. r²SCAN usually makes a gap too narrow. HSE06 gives these bands a gap of 1.61 eV.", "The bands have a gap of 1.05 eV, against a gap of 1.13 eV without spin–orbit coupling.", "Within 0.3 eV of their bottom, the conduction bands have minima at Γ (one valley) and at a point near k = (0, 0.41, 0.5) (2 valleys, 0.13 eV higher). Here k is in the reciprocal axes of the conventional cell. Valleys with a barrier of under 15 meV between them count as one. Where two bands cross, the interpolation can make the crossing look like a valley.", "The sums count the calculated bands' states within 1.2 eV of the band edges, with BoltzTraP2's limit on the Fermi function's argument (fd._FD_XMAX) set to 60. For the second set, our script finds the mean squared velocity at each energy in bins of 0.005 meV, on up to eight randomly shifted k-meshes.", "BoltzTraP2 interpolated the bands from 483 k-points that symmetry leaves distinct, and misses further points near the edges by about 1 meV. The crystal's lattice planes lie up to 8.6 Å apart, so each k-point near a band edge was put on a line of 12 across the zone, at right angles to those planes. As a check, the sums were repeated with lines of half as many, and with a Fourier series that is smoother from one line to the next, each time with other random shifts. That changes the given tables of Seebeck coefficients and conductivities by 2% or less, with a coefficient's size taken as at least 86 μV/K and at most 500.", "The undoped values hang on the gap, and the coefficient above all on the assumption that electrons and holes have the same relaxation time. At 600 K they hold only for a perfect crystal, since a real one's defects can outnumber so few carriers. At 300 K so few carriers cross the gap that they aren't given."]}, "run_times": {"this_property": ["r²SCAN+SOC single point with band energies, 2 runs (13 atoms, 48 k-points): 20 s (bands at 53 k-points) and 44 s (bands at 147 k-points) on 16 vCPUs (AMD EPYC).", "r²SCAN+SOC single point with band energies, 2 runs (13 atoms, 48 k-points): 47 s (bands at 163 k-points) and 54 s (bands at 162 k-points) on 16 vCPUs (Intel Xeon).", "BoltzTraP2, band interpolation and Boltzmann transport, 3 runs (13 atoms, 12 bands): from 20 s (483 irreducible k-points) to 24 s (246 irreducible k-points) on 4 vCPUs (AMD EPYC), summing to 66 s.", "BoltzTraP2, band interpolation and search for valleys (13 atoms, 12 bands, 164 irreducible k-points): 3 s on 4 vCPUs (AMD EPYC).", "Together these used 49 vCPU-minutes."]}}